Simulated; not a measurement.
{"formula": "NaNdTiO4", "space_group": "P4/nmm", "property": "phonon spectrum", "method": {"name": "harmonic phonons by finite displacements in r²SCAN", "program": "Our DFT code for the forces and phonopy 4.13 for the interpolation, with our own scripts for the force constants and sums", "known_error": "In our tests of r²SCAN, 11 of 136 crystals with a measured structure had an imaginary mode, and in 7 crystals whose lowest mode was at 20i to 73i cm⁻¹, VASP's lay within 9 cm⁻¹ of it."}, "notes": ["The force constants are from frozen waves at 8 distinct wavevectors, on a superlattice that is at least 10 Å across.", "The LO–TO splitting is from Born charges and ε∞ found by perturbation theory in our DFT code with r²SCAN.", "The optical frequencies at Γ are without the shift of the longitudinal modes.", "The zone's boundary is listed only where a wave doubles the cell.", "The dispersion's lines are in the reciprocal axes of the conventional cell, and run from Γ up to the wave that doubles the primitive cell. A point with * is interpolated, which is least sure for the lowest branches, and can make a real mode imaginary. At ζ = 0 the longitudinal modes have their shift for that direction.", "A negative frequency is an imaginary one.", "Our tests of these vibrations against measurement had no crystal with a partly filled 4f shell in the core.", "The remaining notes are on the crystal's structure and ground state.", "Nd is calculated as trivalent, with its 4f electrons held in the core, so their moment and levels are left out. Its PAW file is pslibrary's, regenerated with an added f projector that was set by agreement with VASP.", "The gap in r²SCAN is usually too narrow, but the 4f levels that are left out, above all Pr's and Tb's, can really lie inside a wide gap, and make the real one narrower still."], "caution": "Some of these results are doubtful; see the notes after them.", "values": {"has_imaginary_modes": true, "most_imaginary_frequency_cm-1": -36, "most_imaginary_at": "M", "highest_frequency_cm-1": 913, "optical_frequencies_at_gamma_cm-1": [65, 65, 84, 84, 116, 116, 133, 133, 145, 145, 145, 151, 176, 176, 220, 227, 237, 237, 245, 248, 248, 278, 278, 307, 308, 328, 328, 331, 331, 440, 467, 531, 540, 629, 629, 629, 629, 831, 906], "highest_longitudinal_frequency_at_gamma_cm-1": 913, "frequencies_at_zone_boundary_cm-1": {"M": [-36, -36, 92, 92, 99, 99, 132, 132, 147, 147, 165, 165, 174, 174, 176, 176, 200, 200, 209, 209, 252, 252, 312, 312, 367, 367, 382, 382, 419, 419, 471, 471, 474, 474, 540, 540, 542, 542, 774, 774, 859, 859], "A": [19, 19, 82, 82, 99, 99, 132, 132, 146, 146, 169, 169, 174, 174, 176, 176, 181, 181, 226, 226, 253, 253, 308, 308, 375, 375, 376, 376, 419, 419, 472, 472, 473, 473, 540, 540, 542, 542, 774, 774, 859, 859], "Z": [31, 31, 55, 55, 56, 85, 85, 102, 116, 116, 137, 137, 138, 138, 183, 183, 204, 209, 227, 227, 230, 258, 258, 272, 275, 275, 307, 308, 329, 329, 330, 330, 440, 528, 535, 572, 629, 629, 629, 629, 906, 913], "R": [92, 92, 104, 104, 117, 117, 121, 121, 138, 138, 145, 145, 147, 147, 214, 214, 230, 230, 247, 247, 276, 276, 280, 280, 339, 339, 372, 372, 401, 401, 421, 421, 457, 457, 545, 545, 598, 598, 756, 756, 831, 831], "X": [93, 93, 98, 98, 104, 104, 135, 135, 141, 141, 146, 146, 165, 165, 189, 189, 234, 234, 247, 247, 276, 276, 288, 288, 336, 336, 372, 372, 401, 401, 418, 418, 460, 460, 545, 545, 598, 598, 756, 756, 831, 831]}, "dispersion_cm-1": {"(ζ, 0, 0)": {"ζ = 0": [0, 0, 0, 65, 65, 84, 87, 116, 116, 133, 145, 145, 145, 151, 154, 176, 209, 220, 227, 237, 237, 245, 248, 249, 278, 278, 307, 308, 328, 331, 331, 440, 467, 480, 531, 540, 629, 629, 629, 778, 831, 906], "ζ = 1/4*": [70, 76, 87, 87, 88, 98, 114, 120, 129, 132, 139, 150, 155, 171, 181, 197, 209, 216, 223, 250, 255, 266, 278, 288, 309, 319, 336, 354, 356, 360, 362, 424, 461, 479, 519, 527, 618, 619, 712, 785, 837, 867], "ζ = 1/2": [93, 93, 98, 98, 104, 104, 135, 135, 141, 141, 146, 146, 165, 165, 189, 189, 234, 234, 247, 247, 276, 276, 288, 288, 336, 336, 372, 372, 401, 401, 418, 418, 460, 460, 545, 545, 598, 598, 756, 756, 831, 831]}, "(ζ, ζ, 0)": {"ζ = 0": [0, 0, 0, 65, 65, 84, 87, 116, 116, 133, 145, 145, 145, 151, 154, 176, 209, 220, 227, 237, 237, 245, 248, 249, 278, 278, 307, 308, 328, 331, 331, 440, 467, 480, 531, 540, 629, 629, 629, 778, 831, 906], "ζ = 1/4": [65, 72, 85, 96, 98, 106, 120, 123, 129, 150, 155, 157, 166, 168, 179, 186, 219, 224, 226, 248, 260, 288, 291, 292, 333, 345, 357, 366, 368, 384, 387, 415, 462, 473, 525, 526, 588, 588, 751, 804, 849, 857], "ζ = 1/2": [-36, -36, 92, 92, 99, 99, 132, 132, 147, 147, 165, 165, 174, 174, 176, 176, 200, 200, 209, 209, 252, 252, 312, 312, 367, 367, 382, 382, 419, 419, 471, 471, 474, 474, 540, 540, 542, 542, 774, 774, 859, 859]}, "(0, 0, ζ)": {"ζ = 0": [0, 0, 0, 65, 65, 84, 84, 116, 116, 133, 133, 145, 145, 145, 160, 176, 176, 220, 237, 237, 245, 248, 248, 265, 278, 278, 307, 308, 328, 328, 331, 331, 440, 531, 532, 572, 629, 629, 629, 629, 906, 913], "ζ = 1/4*": [20, 20, 35, 61, 61, 84, 84, 116, 116, 121, 134, 134, 142, 142, 180, 180, 183, 219, 232, 232, 237, 254, 254, 269, 277, 277, 307, 308, 329, 329, 331, 331, 440, 529, 534, 572, 629, 629, 629, 629, 906, 913], "ζ = 1/2": [31, 31, 55, 55, 56, 85, 85, 102, 116, 116, 137, 137, 138, 138, 183, 183, 204, 209, 227, 227, 230, 258, 258, 272, 275, 275, 307, 308, 329, 329, 330, 330, 440, 528, 535, 572, 629, 629, 629, 629, 906, 913]}}, "density_of_states": {"bin_width_cm-1": 50, "percent_of_modes": [1, 10, 15, 12, 9, 10, 8, 6, 6, 5, 5, 3, 2, 0, 1, 3, 2, 2, 0], "percent_imaginary": 0.1}, "mean_frequency_cm-1": null, "zero_point_energy_meV_per_atom": null, "vibrational_entropy_J_per_K_mol_atoms": null, "isochoric_heat_capacity_J_per_K_mol_atoms": null}, "structure": {"origin_choice": 2, "cell": {"a": 3.722, "c": 13.024}, "sites": [["Na", "2c", 0.25, 0.25, 0.0825], ["Nd", "2c", 0.25, 0.25, 0.3912], ["Ti", "2c", 0.25, 0.25, 0.773], ["O", "2c", 0.25, 0.25, 0.5704], ["O", "2c", 0.25, 0.25, 0.9071], ["O", "4f", 0.75, 0.25, 0.2645]], "relaxed_in": "r²SCAN", "starting_structure": "a calculated one from the Materials Project"}, "ground_state": {"method": "r²SCAN", "program": "our DFT code", "energy_above_hull_meV_per_atom": 0, "magnetic_order_without_4f_moments": "none"}, "notes_on_the_results": {"notes": ["There are imaginary modes at 1 of the 8 wavevectors that were calculated. The lowest calculated mode is 36i cm⁻¹ at M. It has 66% of its kinetic energy on O and 32% on Nd, and moves the atoms mostly perpendicular to c. O moves furthest. So the crystal would distort at 0 K, unless zero-point motion prevents it. Heat can make such a structure stable, which harmonic phonons can't show.", "The sums over the modes don't count as values, since they need every mode to be real. With every imaginary mode taken as a real one of the same size, the sums over the zone give a mean frequency of 320 cm⁻¹, a zero-point energy of 59.5 meV per atom, and at 298 K an entropy of 22.9 and a heat capacity of 19.9 J/(K·mol of atoms). The lowest gap in the spectrum runs from 804 to 830 cm⁻¹."]}, "run_times": {"this_property": ["Our DFT code, r²SCAN single point (14 atoms, 128 k-points): 22 s on 4 vCPUs (AMD EPYC).", "Our DFT code, r²SCAN single point, 56 runs: from 11 s (14 atoms, 128 k-points) to 51 s (56 atoms, 32 k-points) on 16 vCPUs (AMD EPYC), summing to 25 min.", "Our DFT code, r²SCAN DFPT permittivity and Born charges with their ground state (14 atoms, 50 k-points, 144-point k-mesh for the field's response in a reduced basis, 288-point k-mesh for the sum of the electric susceptibility): 93 s on 16 vCPUs (AMD EPYC).", "phonopy, phonon spectrum and thermal properties from given force constants (14 atoms): 3 s on 4 vCPUs (AMD EPYC).", "phonopy, phonon density of states from given force constants (14 atoms): 2 s on 4 vCPUs (AMD EPYC).", "phonopy, phonon dispersion from given force constants (14 atoms): 2 s on 4 vCPUs (AMD EPYC).", "Together these used 7.1 vCPU-hours."]}}